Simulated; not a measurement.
{"formula": "Mg4AuZn", "space_group": "I422", "property": "relaxed structure and formation energy", "method": {"name": "r²SCAN", "program": "our DFT code", "known_error": "On alloys and other crystals with few anions or none in our tests, it missed measured formation enthalpies by 0.05 eV per atom and volumes by 1.5% on average. Its competing phases and elements may have used any of our builds. Put on one zero, their energies agreed within 0.13 meV per atom in nine of ten, but about one magnetic run in fifty ended in another state."}, "notes": ["A learned potential took the relaxation's first steps, and DFT finished it. No distortion of lower symmetry was looked for, except any that an order of spins or orbitals brings, so the crystal may be unstable against one.", "The values with spin–orbit coupling rest on a further run, with no atom moved. All the others leave it out. In our tests on six compounds, our DFT code and VASP differed by 0.01 eV per atom on average in the coupling's effect on the formation energy.", "The hull is built from a list of measured and predicted phases of these elements, in the same method. Most of those were relaxed by a learned potential and then loosely by DFT, which in a few left the potential's cell as it was.", "In our tests the cohesive energies of 22 transition metals missed by 0.4 eV per atom on average, and a compound carries its elements' errors in proportion.", "The states at the Fermi level are averaged over about 0.1 eV.", "The formation energy is relative to hcp Mg, fcc Au and hcp Zn.", "Our list of phases has no other structure of this formula, so none was compared."], "structure": {"cell": {"a": 6.634, "c": 5.332}, "sites": [["Mg", "8j", 0.1644, 0.6644, 0.25], ["Au", "2a", 0, 0, 0], ["Zn", "2b", 0, 0, 0.5]], "relaxed_in": "r²SCAN", "before_relaxation": {"source": "a calculated one from the Alexandria database", "space_group": "I422", "cell": {"a": 6.665, "c": 5.428}, "sites": [["Mg", "8j", 0.1647, 0.6647, 0.25], ["Au", "2a", 0, 0, 0], ["Zn", "2b", 0, 0, 0.5]]}}, "values": {"formation_energy_eV_per_atom": -0.283, "energy_above_hull_meV_per_atom": 47, "cohesive_energy_eV_per_atom": 2.24, "band_gap_eV": 0.0, "states_at_fermi_level_per_eV_per_atom": 0.3, "unenhanced_sommerfeld_coefficient_mJ_per_K2_per_mol_of_atoms": 0.72, "density_g_per_cm3": 5.09, "volume_Å3_per_atom": 19.56, "magnetic_order": "none", "formation_energy_with_spin_orbit_eV_per_atom": -0.294, "band_gap_with_spin_orbit_eV": 0.0, "states_at_fermi_level_with_spin_orbit_per_eV_per_atom": 0.31, "dimensions_of_bonding": 3, "is_polar": false, "nearest_neighbours_Å": {"Au–Zn": 2.67, "Mg–Au": 2.81}, "neighbours": {"Mg": "2 Au at 2.81 Å, 2 Zn at 2.81 Å and 11 Mg at 3.09 to 3.51 Å", "Au": "2 Zn at 2.67 Å and 8 Mg at 2.81 Å", "Zn": "2 Au at 2.67 Å and 8 Mg at 2.81 Å"}, "lowest_mixture_of_other_formulas": [{"formula": "Mg3Au", "space_group": "P6_3cm", "share_of_atoms": 0.667, "formation_energy_eV_per_atom": -0.434, "structure_is_from": "the Materials Project"}, {"formula": "MgZn2", "space_group": "P6_3/mmc", "share_of_atoms": 0.25, "formation_energy_eV_per_atom": -0.165, "structure_is_from": "the Materials Project"}, {"formula": "Mg", "share_of_atoms": 0.083}], "energy_above_that_mixture_meV_per_atom": 47}, "notes_on_the_results": {"notes": ["No lower state came from starting with parallel spins."]}, "run_times": {"relaxation_and_ground_state": ["The learned potential PET-MAD, first guess at the structure, which DFT may not use (6 atoms): 11 s on 4 vCPUs (AMD EPYC).", "Our DFT code, r²SCAN single point, 5 runs (6 atoms): from 5 s (256 k-points, light settings) to 15 s (768 k-points) on 4 vCPUs (AMD EPYC), summing to 50 s.", "Our DFT code, r²SCAN relaxation (6 atoms, 7×7×7 k-mesh, 5 steps): 14 s on 4 vCPUs (AMD EPYC).", "Our DFT code, r²SCAN single point with band energies (6 atoms, 360 k-points, bands at 216 k-points): 26 s on 4 vCPUs (AMD EPYC).", "Our DFT code, r²SCAN single point with density of states (6 atoms, 6×6×6 k-mesh, 12×12×12 k-mesh for the density of states): 16 s on 4 vCPUs (AMD EPYC).", "Our DFT code, r²SCAN+SOC single point with density of states (6 atoms, 6×6×6 k-mesh, 12×12×12 k-mesh for the density of states): 10 s on 16 vCPUs (AMD EPYC).", "Together these used 10 vCPU-minutes."]}}